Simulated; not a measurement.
{"formula": "CuPSe4", "space_group": "C2/c", "property": "infrared spectrum", "method": {"name": "r²SCAN+rVV10, from the harmonic vibrations at Γ and the Born charges, with the response to a field in r²SCAN", "program": "dft", "known_error": "In our tests of r²SCAN on 200 measured infrared and Raman lines of 41 crystals, half of the frequencies were within 1.6% and nine in ten within 7%, soft ones worst, but no intensity was compared with a measurement."}, "notes": ["By symmetry, the optical modes are 7Ag + 8Bg, seen in Raman spectra alone; and 9Au + 9Bu, seen in infrared spectra alone.", "Only a few kinds of bond are examined in naming a mode's motion, so it may also stretch others.", "The lines are at their harmonic, transverse frequencies. Stability away from Γ wasn't calculated. Intensities are areas, averaged over directions and for a mole of the formula as it's written. A relative one has the largest as 100, and is null where symmetry forbids the line. Brackets give the direction of the field that is absorbed. Only the main shares of the kinetic energy are given.", "The remaining notes are on the crystal's structure and ground state.", "r²SCAN+rVV10 puts Cu's and Ag's filled d levels too high, so such a compound's gap is typically 0.6 to 1.1 eV too narrow, and can close."], "values": {"infrared_active_lines": 18, "strongest_line_cm-1": 461, "its_intensity_km_per_mol": 1115, "total_intensity_km_per_mol": 1508, "highest_polar_longitudinal_frequency_cm-1": 492, "lines": [{"frequency_cm-1": 43, "symmetry": "Bg", "relative_intensity": null, "raman_active": true, "kinetic_energy": "Se 97%"}, {"frequency_cm-1": 46, "symmetry": "Bu (⊥ b)", "relative_intensity": 0, "raman_active": false, "kinetic_energy": "Se 99%"}, {"frequency_cm-1": 51, "symmetry": "Bg", "relative_intensity": null, "raman_active": true, "kinetic_energy": "Se 95%"}, {"frequency_cm-1": 53, "symmetry": "Ag", "relative_intensity": null, "raman_active": true, "kinetic_energy": "Se 93%"}, {"frequency_cm-1": 53, "symmetry": "Bu (⊥ b)", "relative_intensity": 0, "raman_active": false, "kinetic_energy": "Se 73%, Cu 27%"}, {"frequency_cm-1": 56, "symmetry": "Au (∥ b)", "relative_intensity": 0, "raman_active": false, "kinetic_energy": "Se 75%, Cu 25%"}, {"frequency_cm-1": 73, "symmetry": "Ag", "relative_intensity": null, "raman_active": true, "kinetic_energy": "Se 100%"}, {"frequency_cm-1": 74, "symmetry": "Au (∥ b)", "relative_intensity": 0, "raman_active": false, "kinetic_energy": "Se 95%"}, {"frequency_cm-1": 106, "symmetry": "Au (∥ b)", "relative_intensity": 0, "raman_active": false, "kinetic_energy": "Se 78%, Cu 22%"}, {"frequency_cm-1": 108, "symmetry": "Bg", "relative_intensity": null, "raman_active": true, "kinetic_energy": "Se 89%"}, {"frequency_cm-1": 110, "symmetry": "Au (∥ b)", "relative_intensity": 0, "raman_active": false, "kinetic_energy": "Cu 72%, Se 25%"}, {"frequency_cm-1": 110, "symmetry": "Bu (⊥ b)", "relative_intensity": 0, "raman_active": false, "kinetic_energy": "Cu 80%, Se 18%"}, {"frequency_cm-1": 113, "symmetry": "Ag", "relative_intensity": null, "raman_active": true, "kinetic_energy": "Se 87%"}, {"frequency_cm-1": 128, "symmetry": "Bg", "relative_intensity": null, "raman_active": true, "kinetic_energy": "Se 87%"}, {"frequency_cm-1": 135, "symmetry": "Bu (⊥ b)", "relative_intensity": 0, "raman_active": false, "kinetic_energy": "Se 86%"}, {"frequency_cm-1": 143, "symmetry": "Au (∥ b)", "relative_intensity": 1, "raman_active": false, "kinetic_energy": "Se 82%"}, {"frequency_cm-1": 146, "symmetry": "Bu (⊥ b)", "relative_intensity": 18, "raman_active": false, "kinetic_energy": "Se 85%"}, {"frequency_cm-1": 160, "symmetry": "Ag", "relative_intensity": null, "raman_active": true, "kinetic_energy": "Se 100%"}, {"frequency_cm-1": 161, "symmetry": "Bg", "relative_intensity": null, "raman_active": true, "kinetic_energy": "Se 100%"}, {"frequency_cm-1": 187, "symmetry": "Ag", "relative_intensity": null, "raman_active": true, "kinetic_energy": "Se 100%"}, {"frequency_cm-1": 188, "symmetry": "Bg", "relative_intensity": null, "raman_active": true, "kinetic_energy": "Se 96%"}, {"frequency_cm-1": 234, "symmetry": "Au (∥ b)", "relative_intensity": 0, "raman_active": false, "kinetic_energy": "Se 98%"}, {"frequency_cm-1": 237, "symmetry": "Ag", "relative_intensity": null, "raman_active": true, "kinetic_energy": "Se 100%"}, {"frequency_cm-1": 282, "symmetry": "Bu (⊥ b)", "relative_intensity": 8, "raman_active": false, "kinetic_energy": "Cu 77%, Se 22%", "motion": "stretches Cu–Se"}, {"frequency_cm-1": 286, "symmetry": "Au (∥ b)", "relative_intensity": 0, "raman_active": false, "kinetic_energy": "Cu 74%, Se 25%", "motion": "stretches Cu–Se"}, {"frequency_cm-1": 292, "symmetry": "Bu (⊥ b)", "relative_intensity": 1, "raman_active": false, "kinetic_energy": "Cu 72%, Se 27%", "motion": "stretches Cu–Se"}, {"frequency_cm-1": 293, "symmetry": "Au (∥ b)", "relative_intensity": 0, "raman_active": false, "kinetic_energy": "Cu 74%, Se 25%", "motion": "stretches Cu–Se"}, {"frequency_cm-1": 417, "symmetry": "Ag", "relative_intensity": null, "raman_active": true, "kinetic_energy": "P 80%, Se 20%", "motion": "stretches P–Se"}, {"frequency_cm-1": 423, "symmetry": "Au (∥ b)", "relative_intensity": 2, "raman_active": false, "kinetic_energy": "P 78%, Se 21%", "motion": "stretches P–Se"}, {"frequency_cm-1": 426, "symmetry": "Bu (⊥ b)", "relative_intensity": 0, "raman_active": false, "kinetic_energy": "P 80%, Se 19%", "motion": "stretches P–Se"}, {"frequency_cm-1": 438, "symmetry": "Bg", "relative_intensity": null, "raman_active": true, "kinetic_energy": "P 81%, Se 19%", "motion": "stretches P–Se"}, {"frequency_cm-1": 461, "symmetry": "Bu (⊥ b)", "relative_intensity": 100, "raman_active": false, "kinetic_energy": "P 80%, Se 18%", "motion": "stretches P–Se"}, {"frequency_cm-1": 472, "symmetry": "Bg", "relative_intensity": null, "raman_active": true, "kinetic_energy": "P 83%, Se 17%", "motion": "stretches P–Se"}]}, "structure": {"cell": {"a": 12.777, "b": 9, "c": 5.842, "beta": 105.59}, "sites": [["Cu", "4c", 0.25, 0.25, 0], ["P", "4e", 0, 0.7482, 0.25], ["Se", "8f", 0.0992, 0.3743, 0.0601], ["Se", "8f", 0.1354, 0.1288, 0.6717]], "relaxed_in": "r²SCAN+rVV10", "starting_structure": "a calculated one from the Alexandria database"}, "ground_state": {"method": "r²SCAN+rVV10", "program": "dft", "energy_above_hull_meV_per_atom": 45, "magnetic_order": "none"}, "notes_on_the_results": {"notes": ["The Born charges, as means over directions and each element's atoms, are 0.11 for Cu, 2.56 for P and −0.67 for Se. A line's dipole needn't follow from the mean Born charges, since their principal values run from −0.28 to 0.49 for Cu, from 0.19 to 6.38 for P and from −1.77 to 0.38 for Se.", "The remaining notes are on the crystal's structure and ground state.", "The crystal's relaxation began in space group P-1 with 12 atoms in the primitive cell, and ended within 0.03 Å of the higher symmetry of space group C2/c."]}, "run_times": {"this_property": ["r²SCAN+rVV10 finite-difference Γ-point phonons with their ground state (12 atoms, 72 k-points): 4.3 min on 16 vCPUs (Intel Xeon).", "r²SCAN DFPT permittivity and Born charges with their ground state (12 atoms, 72 k-points, further k-points of its own for the field's response): 3.6 min on 16 vCPUs (Intel Xeon).", "Together these used 2.1 vCPU-hours."]}}